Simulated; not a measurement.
{"formula": "HfFe3B2", "space_group": "P6/mmm", "property": "plasma frequency and Fermi velocity", "method": {"name": "r²SCAN", "program": "The DFT code and BoltzTraP2 26.3.1", "known_error": "In our tests on 28 metals, its plasma frequencies missed the measured ones by 13% in the median and were mostly too high, most of all in the magnets Fe and FeSn, at 1.7 and 2.6 times the measured."}, "notes": ["BoltzTraP2 interpolated the bands from 600 irreducible k-points. The sums over the Fermi surface are at 300 K, without spin–orbit coupling. The plasma frequency is Drude's, unscreened. All electrons are taken to have one mean free path λ, which isn't calculated. Correlations that make electrons heavier are left out.", "These are the figures of the magnetic order that is given, and can change much with that order.", "The remaining notes are on the crystal's structure and ground state.", "r²SCAN puts the magnetic metals Cr, Fe and Co too low in energy beside many of their compounds, so one that has been made can seem unstable, most of all where that element is among its competing phases.", "r²SCAN can give a metal moments that are too large, or that the real one lacks, and can choose the wrong order."], "caution": "The crystal's structure or ground state is in some doubt; see the notes after the results.", "structure": {"cell": {"a": 4.747, "c": 3.239}, "sites": [["Hf", "1a", 0, 0, 0], ["Fe", "3g", 0.5, 0, 0.5], ["B", "2c", "1/3", "2/3", 0]], "relaxed_in": "r²SCAN", "starting_structure": "a calculated one, made by putting other elements into a structure from the Materials Project or the Crystallography Open Database and relaxing it with the learned potential PET-OMat"}, "values": {"plasma_frequency_eV": 5.02, "rms_fermi_velocity_1e5_m_per_s": 4.7, "resistivity_times_mean_free_path_1e-16_ohm_m2": 10.0, "lowest_plasma_frequency_eV": 3.87, "highest_plasma_frequency_eV": 6.75, "resistivity_times_mean_free_path_along_best_axis_1e-16_ohm_m2": 6.76, "resistivity_times_mean_free_path_along_worst_axis_1e-16_ohm_m2": 13.2, "spin_polarisation_of_current_percent": 17}, "ground_state": {"method": "r²SCAN", "program": "dft", "energy_above_hull_meV_per_atom": 218, "magnetic_order": "ferromagnetic", "kind_of_order_is_decided_in_this_method": false}, "notes_on_the_results": {"notes": ["The plasma frequency is 3.87 eV in the ab plane and 6.75 along c, with a root mean square of 5.02.", "The resistivity times λ is 13.2 × 10⁻¹⁶ Ω m² in the ab plane and 6.76 along c, with a harmonic mean of 10.0.", "The mean plasma frequency is 3.84 eV for the majority spin and 3.23 eV for the minority spin, which add in squares. In these sums the two spins have 0.12 and 0.34 states per eV and atom, with root-mean-square velocities of 7.05 and 3.52 × 10⁵ m/s. With one relaxation time, the current's spin polarisation is 17%, in favour of the majority spin.", "The remaining notes are on the crystal's structure and ground state.", "The magnetic order is undecided, since the lowest states are too close to rank with confidence."]}, "run_times": {"this_property": ["r²SCAN single point with band energies (6 atoms, 1,815 k-points, bands at 112 k-points, spin-polarised): 27 s on 4 vCPUs (AMD EPYC).", "r²SCAN single point with band energies, 4 runs (6 atoms, 1,815 k-points, spin-polarised): from 8 s (bands at 264 k-points) to 15 s (bands at 600 k-points) on 16 vCPUs (AMD EPYC), summing to 50 s.", "BoltzTraP2, band interpolation and Boltzmann transport, 3 runs (6 atoms, 10 bands): from 11 s (112 irreducible k-points) to 12 s (264 irreducible k-points) on 4 vCPUs (AMD EPYC), summing to 34 s.", "Together these used 17 vCPU-minutes."]}}